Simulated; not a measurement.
{"formula": "Zn3BeSe4", "space_group": "P-43m", "property": "Pockels effect", "method": {"name": "r²SCAN perturbation theory for χ⁽²⁾, the Raman tensors, the Born charges and the vibrations at Γ, in a clamped cell at 0 K and at low optical frequency", "program": "The DFT code, with our own scripts for combining those by Veithen, Gonze and Ghosez's formula", "known_error": "In our tests on ten bulk crystals with gaps over 1.5 eV in r²SCAN, a main entry was typically 16% from the measured one and 0.6 to 1.3 times it, but three or four times off against films of AlN and GaN, and other entries were rougher."}, "notes": ["r is in Voigt's notation, with x, y and z along a, b and c. Symmetry gives the entries that aren't listed, and all change sign in the inverted crystal.", "Each largest value is over all polarisations of the light and directions of the field. The field's sense, which isn't given, is the one that makes r positive, and its parts' signs follow that.", "A field E changes the refractive index n by −n³rE/2.", "A direction in square brackets is a lattice vector's.", "The remaining notes are on the crystal's structure and ground state.", "The gap in r²SCAN is typically 20 to 30% too narrow, by our tests."], "structure": {"cell": {"a": 5.54}, "sites": [["Zn", "3c", 0, 0.5, 0.5], ["Be", "1a", 0, 0, 0], ["Se", "4e", 0.2367, 0.2367, 0.2367]], "relaxed_in": "r²SCAN", "starting_structure": "a calculated one, made by putting other elements into a structure from the Materials Project or the Crystallography Open Database and relaxing it with the learned potential PET-OMat"}, "values": {"largest_r_pm_per_V": 1.87, "largest_n3r_pm_per_V": 28.7, "largest_n3r_over_the_permittivity_along_the_field_pm_per_V": 3.17, "of_the_largest_r": {"light_polarised": "along [111]", "field": "along [111]", "electrons_part_pm_per_V": 1.78, "ions_part_pm_per_V": 0.09, "clamped_permittivity_along_the_field": 9.05, "vibrations_that_give_most": [{"frequency_cm-1": 98, "part_pm_per_V": 0.34, "kinetic_energy": "52% on Se and 44% on Zn"}, {"frequency_cm-1": 446, "part_pm_per_V": -0.22, "kinetic_energy": "94% on Be"}]}, "r_pm_per_V": {"r41": -1.62}, "electrons_parts_pm_per_V": {"r41": -1.54}, "ions_parts_pm_per_V": {"r41": -0.08}, "refractive_index": 2.485}, "ground_state": {"method": "r²SCAN", "program": "dft", "energy_above_hull_meV_per_atom": 17, "magnetic_order": "none"}, "notes_on_the_results": {"notes": ["The electrons' response keeps r²SCAN's own gap, which is about 2.5 eV on its k-mesh, though a mesh can miss the band edges. The cell is clamped, as above its acoustic resonances, so the part that a piezoelectric strain adds is left out.", "The product n³r is largest for about the same light and field as r.", "The ratio of n³r to the clamped permittivity along the field is largest for about the same light and field as r."]}, "run_times": {"this_property": ["r²SCAN DFPT Raman tensors and χ⁽²⁾ with their ground state (8 atoms, 4×4×4 k-mesh, 6×6×6 k-mesh for the density and further k-points of its own for the field's response): 43 s on 16 vCPUs (AMD EPYC).", "r²SCAN DFPT Γ-point phonons, permittivity and Born charges with their ground state (8 atoms, 5×5×5 k-mesh, further k-points of its own for the field's response): 22 s on 16 vCPUs (AMD EPYC).", "Together these used 17 vCPU-minutes."]}}